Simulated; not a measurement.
{"material": "amorphous SiO₂/largely crystalline HfO₂ with an oxide layer of 75% Ag and 25% Sr", "family": "dipole layers between amorphous silica and largely crystalline hafnia", "design": {"dopant": "Ag", "codopant": "Sr", "share": 25}, "added_cations_1e14_per_cm2": {"Ag": 5.44, "Sr": 1.81}, "method": "Learned potentials made this structure. NEP89 quenched the two films, and PET-MAD relaxed them, and then, with every mass set to 25 u, melted the middle of the stack at 5000 K, held it at 3200 K for 4.5 ps, cooled it to 1400 K in 9 ps and then to 100 K, and relaxed it. r²SCAN at 500 eV (PAW, Γ point, dipole correction) then relaxed it for up to 12 steps, towards 0.12 eV/Å. Atoms tagged 0 stayed where the potentials put them, and those tagged 2 moved as one body. The undoped stacks' and crystalline oxides' values were calculated beforehand in the DFT code, with the same PAW files. A threshold shift is the vacuum step of a blank, which is the same stack with a layer of HfO₂, less this stack's.", "check_against_measurements": "This method missed its check: for six elements, differences between mean shifts were 0.32 V off, where 0.25 was allowed and predicting no change gives 0.44. That supports a large change's direction, and not its size. The other quantities are unchecked. No measured shift was compared for Ag. Measured with Sr alone, in other stacks: the most negative of five caps of unknown dose (Kirsch et al., Applied Physics Letters, 2008), whose shifts were 0.25 to 0.6 V in size (Sivasubramani et al., VLSI Symposium 2007).", "limits": "There is no silicon channel, gate metal or fixed charge, and the layer was put at the interface by hand. The potentials have no explicit long-range electrostatics. PET-MAD's energies favour large dipoles more than r²SCAN's do, so it probably exaggerates differences between layers. The slab's free faces can set its gap. The melt's height is fixed by an assumed volume for each oxide, which the added thickness mostly repeats.", "note": "This is one small glass. Its step scatters from glass to glass by 0.6 to 1.2 V, depending on the layer, so only the mean of many is a prediction. A state's shares are as the DFT code divides it among the atoms, and another division would give other shares.", "zero_of_the_shifts": "The blank only adds HfO₂ to HfO₂, which should shift nothing, yet its vacuum step lies 0.26 ± 0.05 V from that of the stack with no layer, for an unknown cause. So the zero of these shifts is unsure by about that much, and those from the blank were mostly more negative than the measured ones.", "threshold_shift_of_all_cells_V": {"mean": -1.051, "standard_error": 0.075, "cells": 123, "mean_from_the_stack_with_no_layer": -0.787}, "r2SCAN": {"vacuum_step_hafnia_less_silica_eV": -1.594, "slab_gap_eV": 2.348, "highest_filled_state_shares": {"O": 0.38, "Si": 0.03, "Hf": 0.0, "Sr": 0.0, "Ag": 0.59}, "lowest_empty_state_shares": {"O": 0.47, "Si": 0.01, "Hf": 0.16, "Sr": 0.0, "Ag": 0.36}, "threshold_shift_V": 0.86, "largest_force_left_eV_per_angstrom": 0.118, "dopants": {"Ag": {"effective_coordination_number": 3.31, "oxygen_bond_angstrom": 2.325, "share_of_its_oxygens_on_Si": 0.44, "share_of_its_oxygens_on_Hf": 0.67}, "Sr": {"effective_coordination_number": 5.2, "oxygen_bond_angstrom": 2.515, "share_of_its_oxygens_on_Si": 0.7, "share_of_its_oxygens_on_Hf": 0.5}}, "Si_O_Si_bridges": 43, "oxygens_on_one_Si": 10, "O_O_bonds": 0}, "structure_from_the_learned_potentials": {"cell_angstrom": [10.5, 10.5, 29.0], "elements": "O O Si O O O O O O O Si O O O Si Si O O Si Si O O Si Si O O Si O Si Si O Si Si Si Si Si O Si Si O Si O Si O O O O O Si O O O O O O Si O O O O O O O Si O O Si O O O O O O Hf Hf Hf O O O Hf O O O O O Hf O O O Hf Hf Hf O O O Hf O O O O O Hf O O O O O O O Hf O O O O Hf O Hf O O Hf Hf O O O Hf O O O O O Hf O Hf Hf Hf Hf O Hf O O O Hf O Hf O O O Sr O Ag Ag Ag O Sr Ag Ag Ag", "tags": "1010001011010010111101101000001110001111111110101111000010000010000101112211222121112211111212222121121221212212111112122111222222211112111222211111111111111", "positions_angstrom": [[8.564, 8.876, 10.167], [10.096, 2.97, 6.247], [1.232, 9.989, 11.495], [10.276, 7.886, 8.37], [8.275, 9.634, 7.727], [0.673, 5.413, 7.489], [8.236, 4.73, 10.609], [6.567, 9.819, 5.582], [1.134, 6.244, 9.938], [0.222, 3.965, 10.975], [7.968, 6.648, 6.596], [6.408, 6.499, 10.834], [10.433, 0.871, 7.792], [6.603, 4.826, 8.588], [6.44, 7.427, 12.181], [10.237, 1.318, 6.237], [1.631, 0.522, 19.452], [8.56, 2.156, 13.535], [8.084, 1.531, 12.132], [1.49, 5.024, 10.98], [8.426, 7.992, 5.74], [3.929, 1.96, 11.193], [5.212, 2.687, 11.888], [3.906, 7.888, 8.146], [1.579, 5.348, 12.56], [9.047, 0.356, 5.613], [1.273, 0.52, 8.623], [5.052, 3.951, 6.767], [8.095, 9.594, 6.114], [8.754, 8.41, 8.679], [5.727, 3.971, 11.025], [3.86, 8.245, 11.192], [3.163, 2.625, 9.916], [2.573, 0.771, 6.083], [4.541, 2.48, 7.217], [5.128, 10.182, 6.247], [2.679, 9.244, 11.799], [9.042, 2.17, 15.089], [8.914, 9.037, 11.721], [7.987, 7.94, 12.456], [6.695, 5.022, 10.225], [5.396, 8.708, 11.804], [10.118, 9.766, 16.185], [10.176, 3.314, 15.144], [9.432, 0.636, 15.594], [2.347, 10.496, 7.518], [6.454, 1.64, 12.036], [4.578, 6.407, 7.997], [9.347, 3.618, 10.244], [2.726, 4.133, 10.334], [3.598, 6.786, 11.666], [8.775, 2.209, 10.833], [7.896, 7.128, 8.165], [5.435, 1.147, 6.929], [3.135, 2.264, 6.421], [9.962, 4.317, 7.209], [8.415, 10.47, 12.204], [4.354, 2.448, 8.824], [2.32, 7.533, 7.907], [6.473, 6.124, 6.239], [8.878, 5.3, 6.486], [1.109, 0.936, 5.402], [4.031, 8.536, 9.609], [0.96, 6.769, 8.383], [9.624, 3.639, 8.656], [4.681, 8.892, 7.132], [5.628, 5.337, 7.39], [1.864, 1.861, 9.341], [3.78, 10.468, 5.323], [0.023, 8.856, 12.001], [1.023, 0.798, 12.299], [1.021, 10.004, 9.854], [5.809, 5.677, 21.666], [7.064, 2.175, 23.248], [8.552, 7.239, 16.985], [5.275, 5.538, 19.48], [8.532, 5.679, 21.853], [5.81, 2.175, 21.665], [5.772, 0.426, 23.622], [2.594, 6.737, 17.428], [5.77, 7.432, 23.622], [9.517, 9.418, 17.708], [3.206, 8.87, 18.045], [5.153, 4.465, 15.435], [0.517, 3.927, 23.614], [9.648, 7.427, 22.14], [4.187, 10.396, 19.922], [9.543, 7.494, 20.049], [7.795, 2.665, 16.01], [3.284, 9.615, 16.133], [4.256, 2.632, 15.312], [7.066, 9.174, 23.248], [9.563, 8.352, 15.504], [3.284, 2.178, 21.862], [5.812, 9.172, 21.664], [9.647, 3.927, 22.14], [0.518, 0.426, 23.615], [7.269, 7.934, 18.465], [8.534, 9.176, 21.854], [4.305, 4.0, 20.062], [5.239, 2.497, 17.056], [4.396, 7.43, 22.152], [5.957, 6.763, 13.538], [8.214, 7.425, 23.671], [2.959, 3.927, 23.674], [3.166, 7.81, 15.478], [5.771, 3.929, 23.623], [9.742, 5.911, 17.732], [8.211, 3.927, 23.666], [1.809, 9.176, 23.247], [6.758, 4.525, 18.643], [0.517, 7.427, 23.615], [3.976, 0.622, 15.01], [5.338, 9.422, 16.862], [2.355, 9.295, 19.85], [6.918, 10.361, 19.31], [0.27, 1.995, 19.524], [0.56, 5.671, 21.658], [1.705, 5.013, 18.302], [1.81, 5.675, 23.246], [7.066, 5.677, 23.247], [1.23, 9.827, 16.1], [4.625, 7.514, 20.011], [7.422, 5.972, 16.117], [9.647, 0.428, 22.142], [3.282, 9.18, 21.862], [2.958, 0.428, 23.677], [3.282, 5.679, 21.86], [0.557, 2.175, 21.66], [8.213, 0.426, 23.669], [4.398, 0.428, 22.153], [9.476, 0.543, 20.017], [6.619, 4.19, 16.657], [8.595, 9.258, 19.484], [5.409, 9.084, 18.868], [4.398, 3.93, 22.15], [1.603, 7.425, 19.211], [0.945, 4.069, 16.518], [2.473, 3.259, 15.628], [0.559, 9.172, 21.66], [8.53, 2.176, 21.853], [1.811, 2.177, 23.246], [2.956, 7.427, 23.675], [0.244, 5.804, 19.476], [10.036, 3.913, 20.025], [0.384, 2.543, 17.704], [4.369, 6.021, 17.767], [3.892, 5.537, 13.625], [1.483, 5.947, 15.9], [6.942, 2.336, 19.618], [5.903, 8.002, 15.285], [4.149, 1.989, 18.978], [4.663, 3.093, 13.34], [0.958, 7.34, 13.932], [4.966, 10.19, 13.358], [6.81, 0.785, 17.092], [1.106, 2.817, 13.095]]}, "structure_after_r2SCAN": {"cell_angstrom": [10.5, 10.5, 29.0], "elements": "O O Si O O O O O O O Si O O O Si Si O O Si Si O O Si Si O O Si O Si Si O Si Si Si Si Si O Si Si O Si O Si O O O O O Si O O O O O O Si O O O O O O O Si O O Si O O O O O O Hf Hf Hf O O O Hf O O O O O Hf O O O Hf Hf Hf O O O Hf O O O O O Hf O O O O O O O Hf O O O O Hf O Hf O O Hf Hf O O O Hf O O O O O Hf O Hf Hf Hf Hf O Hf O O O Hf O Hf O O O Sr O Ag Ag Ag O Sr Ag Ag Ag", "tags": "1010001011010010111101101000001110001111111110101111000010000010000101112211222121112211111212222121121221212212111112122111222222211112111222211111111111111", "positions_angstrom": [[8.568, 8.896, 10.161], [10.096, 2.97, 6.247], [1.266, 9.944, 11.466], [10.276, 7.886, 8.37], [8.275, 9.634, 7.727], [0.673, 5.413, 7.489], [8.227, 4.637, 10.638], [6.567, 9.819, 5.582], [1.143, 6.248, 9.938], [0.24, 3.967, 10.955], [7.968, 6.648, 6.596], [6.47, 6.494, 10.772], [10.433, 0.871, 7.792], [6.603, 4.826, 8.588], [6.489, 7.396, 12.129], [10.237, 1.318, 6.237], [1.869, 0.551, 19.24], [8.608, 2.202, 13.434], [8.15, 1.501, 12.061], [1.516, 5.008, 10.948], [8.426, 7.992, 5.74], [3.943, 1.954, 11.185], [5.274, 2.653, 11.822], [3.906, 7.888, 8.146], [1.671, 5.281, 12.528], [9.047, 0.356, 5.613], [1.273, 0.52, 8.623], [5.052, 3.951, 6.767], [8.095, 9.594, 6.114], [8.754, 8.41, 8.679], [5.701, 3.982, 10.991], [3.903, 8.218, 11.173], [3.168, 2.614, 9.907], [2.573, 0.771, 6.083], [4.541, 2.48, 7.217], [5.128, 10.182, 6.247], [2.69, 9.163, 11.805], [9.275, 2.217, 14.916], [8.942, 9.017, 11.712], [8.026, 7.91, 12.435], [6.714, 4.998, 10.21], [5.443, 8.676, 11.761], [10.35, 9.825, 16.008], [10.474, 3.294, 14.89], [9.627, 0.665, 15.394], [2.347, 10.496, 7.518], [6.527, 1.613, 11.889], [4.578, 6.407, 7.997], [9.375, 3.58, 10.236], [2.743, 4.133, 10.279], [3.653, 6.75, 11.617], [8.884, 2.122, 10.763], [7.896, 7.128, 8.165], [5.435, 1.147, 6.929], [3.135, 2.264, 6.421], [9.962, 4.317, 7.209], [8.457, 10.444, 12.234], [4.354, 2.448, 8.824], [2.32, 7.533, 7.907], [6.473, 6.124, 6.239], [8.878, 5.3, 6.486], [1.109, 0.936, 5.402], [4.04, 8.551, 9.6], [0.96, 6.769, 8.383], [9.624, 3.639, 8.656], [4.681, 8.892, 7.132], [5.628, 5.337, 7.39], [1.859, 1.855, 9.352], [3.78, 10.468, 5.323], [0.052, 8.831, 11.956], [1.093, 0.747, 12.288], [1.058, 9.978, 9.836], [6.075, 5.726, 21.461], [7.329, 2.224, 23.043], [8.806, 7.315, 16.797], [5.529, 5.609, 19.287], [8.798, 5.728, 21.648], [6.075, 2.224, 21.46], [6.037, 0.475, 23.417], [2.83, 6.779, 17.239], [6.036, 7.48, 23.417], [9.71, 9.469, 17.509], [3.454, 8.893, 17.872], [5.423, 4.485, 15.309], [0.783, 3.976, 23.409], [9.914, 7.476, 21.936], [4.432, 10.442, 19.742], [9.771, 7.535, 19.841], [8.144, 2.784, 15.935], [3.497, 9.676, 15.991], [4.534, 2.657, 15.291], [7.332, 9.222, 23.043], [9.866, 8.396, 15.321], [3.55, 2.227, 21.657], [6.078, 9.221, 21.459], [9.912, 3.976, 21.935], [0.783, 0.475, 23.41], [7.496, 7.974, 18.283], [8.799, 9.225, 21.649], [4.579, 4.056, 19.856], [5.624, 2.542, 16.96], [4.662, 7.479, 21.947], [6.009, 6.7, 13.462], [8.479, 7.474, 23.466], [3.224, 3.976, 23.469], [3.338, 7.884, 15.326], [6.036, 3.978, 23.418], [10.002, 5.964, 17.495], [8.477, 3.976, 23.461], [2.074, 9.225, 23.042], [7.05, 4.672, 18.456], [0.782, 7.476, 23.41], [4.222, 0.679, 14.9], [5.571, 9.501, 16.688], [2.595, 9.33, 19.664], [7.154, 10.412, 19.137], [0.515, 2.037, 19.319], [0.826, 5.72, 21.453], [1.93, 5.055, 18.112], [2.076, 5.724, 23.041], [7.331, 5.726, 23.042], [1.456, 9.949, 15.992], [4.862, 7.572, 19.826], [7.705, 6.067, 15.888], [9.913, 0.477, 21.937], [3.547, 9.228, 21.657], [3.223, 0.476, 23.472], [3.548, 5.728, 21.655], [0.822, 2.224, 21.455], [8.479, 0.474, 23.464], [4.664, 0.477, 21.948], [9.726, 0.587, 19.814], [6.928, 4.296, 16.486], [8.814, 9.312, 19.306], [5.658, 9.135, 18.673], [4.664, 3.978, 21.946], [1.825, 7.47, 19.013], [1.156, 4.107, 16.33], [2.754, 3.262, 15.649], [0.824, 9.221, 21.455], [8.796, 2.225, 21.648], [2.076, 2.225, 23.041], [3.222, 7.476, 23.47], [0.467, 5.848, 19.266], [10.268, 3.963, 19.832], [0.508, 2.595, 17.508], [4.61, 6.089, 17.575], [4.002, 5.438, 13.539], [1.759, 5.947, 15.69], [7.203, 2.417, 19.38], [6.067, 7.973, 15.187], [4.411, 2.005, 18.777], [4.821, 3.037, 13.302], [1.226, 7.379, 13.745], [5.171, 10.19, 13.29], [7.173, 0.786, 16.866], [1.358, 2.772, 12.953]]}, "run_times": ["melt and quench of 2 cells with the learned potential PET-MAD, 64 runs (157 atoms): 2,708 to 5,599 s each on 4 vCPUs (AMD EPYC, Intel Xeon).", "r²SCAN relaxation, 125 runs (157 atoms): 108 to 845 s each on 16 vCPUs (AMD EPYC, Intel Xeon).", "HSE06 single point, 4 runs (157 atoms): 424 to 968 s each on 16 vCPUs (AMD EPYC, Intel Xeon)."]}